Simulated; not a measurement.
{"formula": "La8PtP3Te4", "space_group": "R-3m", "property": "Bader charges", "method": {"name": "r²SCAN+rVV10, with Bader's analysis of the density", "program": "our DFT code", "known_error": "In our tests on over 100 crystals, our DFT code's and VASP's mean charges of an element differed by 0.01 e in the median, and by about 0.3 e at most, in perchlorates, where our DFT code's match a calculation with all the electrons."}, "notes": ["A Bader charge is not an oxidation state: in a salt it's usually smaller, and in an alloy it also counts how the atoms share the space.", "Our own script averages the atoms' charges, and gives any maximum of the density on a bond between two like atoms of a non-metal or metalloid to those atoms.", "Electrons between the atoms, as in an electride, count as an atom's unless the density has a maximum there.", "The values leave out spin–orbit coupling."], "caution": "The crystal's structure or ground state is in some doubt; see the notes after the results.", "structure": {"cell": {"a": 8.764, "c": 22.146}, "sites": [["La", "6c", 0, 0, 0.2607], ["La", "18h", 0.1675, 0.8325, 0.594], ["Pt", "3a", 0, 0, 0], ["P", "9e", 0.5, 0, 0], ["Te", "3b", 0, 0, 0.5], ["Te", "9d", 0.5, 0, 0.5]], "relaxed_in": "r²SCAN+rVV10", "starting_structure": "a calculated one from the Alexandria database"}, "values": {"mean_charges_e": {"La": 1.6, "Pt": -1.98, "P": -1.85, "Te": -1.32}, "mean_basin_volumes_Å3": {"La": 23.4, "Pt": 36.2, "P": 33.3, "Te": 42.0}}, "ground_state": {"method": "r²SCAN+rVV10", "program": "our DFT code", "energy_above_hull_meV_per_atom": 32, "magnetic_order": "ferromagnetic", "kind_of_order_is_decided_in_this_method": false}, "notes_on_the_results": {"notes": ["The remaining notes are on the crystal's structure and ground state.", "The magnetic order is undecided, since a rougher run with opposed spins, which are slight within the atomic spheres, ended near or below parallel spins and wasn't followed up. DFT often gives a metal weak moments that the real one lacks, so this one's may not be real."]}, "run_times": {"this_property": ["Our DFT code, r²SCAN+rVV10 single point with Bader charges (16 atoms, 448 k-points, spin-polarised): 93 s on 16 vCPUs (AMD EPYC)."]}}